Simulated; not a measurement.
{"formula": "MgRu2O6", "space_group": "P4_2/mnm", "property": "vacancy", "of": {"defect": "O vacancy", "site": ["O", "8j", 0.2986, 0.2986, 0.3253], "charge": 0}, "method": {"name": "r²SCAN supercell, relaxed in a fixed cell", "program": "dft", "known_error": "In 25 pure metals the vacancy's energy was 0.3 eV from the measured one on average and up to 1.1 eV off, and O's in twelve oxides 0.8 eV and up to 1.9; no alloy or metallic compound was checked, and of magnetic compounds only two oxides, whose O vacancies were 0.3 and 0.9 eV too high."}, "notes": ["It is in an antiferromagnetic supercell of 90 atoms that repeats every 10.1 Å.", "In the compound the chemical potential of O is at most its element's, and wherever it is lower, the vacancy costs less by as much.", "Only the neutral defect was calculated, though in a crystal with a gap a charged one may cost less.", "An element's sites are numbered in the order in which the structure lists them.", "The remaining notes are on the crystal's structure and ground state.", "r²SCAN can choose the wrong magnetic order, or give one to a crystal that really has none."], "caution": "The crystal's structure or ground state is in some doubt; see the notes after the results.", "values": {"formation_energy_with_its_atom_put_in_its_element_eV": 2.96, "the_same_with_no_atom_moved_eV": 3.73, "element_as": "O₂ molecules", "change_of_net_moment_muB": 2.0}, "structure": {"cell": {"a": 4.603, "c": 9.024}, "sites": [["Mg", "2a", 0, 0, 0], ["Ru", "4e", 0, 0, 0.3291], ["O", "4f", 0.3176, 0.3176, 0], ["O", "8j", 0.2986, 0.2986, 0.3253]], "relaxed_in": "r²SCAN", "starting_structure": "a calculated one from the Open Quantum Materials Database"}, "ground_state": {"method": "r²SCAN", "program": "dft", "energy_above_hull_meV_per_atom": 0, "magnetic_order": "antiferromagnetic"}, "notes_on_the_results": {"notes": ["Of the sites that DFT relaxed, the cheapest is O2.", "Relaxing moves the nearest atoms: 2 Ru by 0.20 Å outwards; 1 Mg by 0.20 Å outwards.", "The crystal's gap in r²SCAN is 0.23 eV, and the vacancy leaves 1.0 electrons in it, about 0.1 eV above the valence band.", "A learned potential (PET-OMat) gave DFT its first guesses, and found no other low minimum by pushing the atoms around this vacancy. Also relaxed: O1, 0.14 eV higher (its largest move is O's 0.23 Å and its highest filled level lies about 0.3 eV above the valence band).", "The remaining notes are on the crystal's structure and ground state.", "Without a U, the gap in r²SCAN of a compound with moments on an open d shell can be several times too narrow.", "The ground state leaves out spin–orbit coupling, which is strong on Ru, and can change or remove the moments, and with them the order and any gap."]}, "run_times": {"this_property": ["The learned potential PET-OMat, relaxations of a supercell with a vacancy (89 atoms, 2 defect positions): 59 s on 16 vCPUs (AMD EPYC).", "r²SCAN relaxation in a fixed cell, 3 runs (18 k-points, spin-polarised): from 2.5 min (90 atoms, 5 steps) to 12 min (89 atoms, 11 steps) on 16 vCPUs, summing to 18 min.", "r²SCAN single point, 7 runs (spin-polarised): from 47 s (18 atoms, 240 k-points) to 5.2 min (89 atoms, 48 k-points) on 16 vCPUs (AMD EPYC), summing to 19 min.", "r²SCAN single point (18 atoms, 90 k-points, spin-polarised): 59 s on 4 vCPUs (AMD EPYC).", "Together these used 10 vCPU-hours.", "Its runs, timed or not, include those on the perfect crystal, but not any shared ones behind its element's energy."]}}